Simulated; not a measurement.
{"formula": "BaSnS2", "space_group": "Pmc2_1", "property": "Mössbauer parameters", "of": {"nucleus": "119Sn"}, "method": {"name": "r²SCAN+rVV10", "program": "dft", "known_error": "In our tests its isomer shifts missed 27 measured ones by 0.12 mm/s on average, and its splittings were typically a quarter off, and too large for tin(II)."}, "notes": ["The parameters are for atoms at rest. Velocities are for the γ ray of 23.87 keV. The splitting has the sign of eQVzz, for the excited level's tabulated quadrupole moment Q of −132 mb (Stone, IAEA, INDC(NDS)-0833, 2021).", "The isomer shift is against CaSnO₃ or SnO₂, from the density at the nucleus by a straight line that is fitted to the measured shifts of 27 sites. How well it ranks similar crystals hasn't been tested.", "Spin–orbit coupling is left out, which can move the gradients at and beside Sn. In our tests it moved some heavy elements' by next to nothing, and Bi's in Bi₂Se₃ by over half."], "caution": "The crystal's structure or ground state is in some doubt; see the notes after the results.", "structure": {"cell": {"a": 4.35, "b": 4.349, "c": 11.775}, "sites": [["Ba", "2a", 0, 0.1915, 0], ["Sn", "2b", 0.5, 0.3751, 0.2358], ["S", "2a", 0, 0.2635, 0.7247], ["S", "2b", 0.5, 0.3103, 0.4439]], "relaxed_in": "r²SCAN+rVV10", "starting_structure": "a calculated one from the Open Quantum Materials Database"}, "values": {"sites": {"Sn": {"isomer_shift_mm_per_s": 2.94, "quadrupole_splitting_mm_per_s": 1.87, "Vzz_1e21_V_per_m2": -22.5, "asymmetry": 0.16, "Vzz_axis": "at 23° to its shortest bond (to S)"}}}, "ground_state": {"method": "r²SCAN+rVV10", "program": "dft", "energy_above_hull_meV_per_atom": 9, "magnetic_order": "none"}, "notes_on_the_results": {"notes": ["By Löwdin's projections, Sn's valence shell holds 1.62 s and 1.87 p electrons, of which the p orbital along the axis of Vzz holds 0.75 electrons, and the two across it 0.56 each on average. These counts move charge from anions to cations, so they compare only between sites with like neighbours, and to about 0.03 electron. In our tests an imbalance of under 0.2 electron followed the gradient poorly. In a few test crystals an s electron was worth about +3.6 mm/s of shift, and a p electron −0.4.", "The remaining notes are on the crystal's structure and ground state.", "The crystal lies 9 meV per atom above another structure of this formula, a measured one (COD 2106986) in space group P2_1/c.", "At its size, the gap in r²SCAN+rVV10 is typically 20 to 40% too narrow, by our tests, and can be under half the real one."]}, "run_times": {"this_property": ["r²SCAN+rVV10 single point with electric field gradients (8 atoms, 196 k-points): 31 s on 4 vCPUs (Intel Xeon).", "r²SCAN+rVV10 single point (8 atoms, 196 k-points): 34 s on 4 vCPUs (Intel Xeon).", "Together these used 4.3 vCPU-minutes."]}}